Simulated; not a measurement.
{"formula": "K5SbO4F2", "space_group": "Amm2", "property": "effective masses", "method": {"name": "r²SCAN without spin–orbit coupling or phonons, as the bare bands' conductivity masses, averaged over each edge's carriers at 300 K", "program": "The DFT code and BoltzTraP2 26.3.1", "known_error": "We have no test on bands as narrow as its holes', whose masses depend strongly on the functional, and whose real carriers often hop as small polarons, while in our tests the electrons' masses of 12 semiconductors were 8% off HSE06's."}, "notes": ["A carrier's mass is the harmonic mean over directions.", "The distance to the next band is the least at one k-point, among the states within 0.1 eV of the edge.", "Values are capped at 50 mₑ. A heavier mass is only rough, and the interpolation's noise can make it far too light.", "The remaining notes are on the crystal's structure and ground state.", "The gap in r²SCAN is typically 20 to 30% too narrow, by our tests."], "structure": {"cell": {"a": 7.67, "b": 10.046, "c": 6.266}, "sites": [["K", "2a", 0, 0, 0], ["K", "8f", 0.2565, 0.186, 0.4917], ["Sb", "2b", 0.5, 0, 0.0019], ["O", "4c", 0.3016, 0, 0.1798], ["O", "4e", 0.5, 0.1511, 0.8222], ["F", "4d", 0, 0.207, 0.7585]], "relaxed_in": "r²SCAN", "starting_structure": "a calculated one from the Alexandria database"}, "values": {"electron_mass_mₑ": 0.63, "electron_masses_by_direction_mₑ": {"along b": 0.58, "along c": 0.62, "along a": 0.7}, "electron_density_of_states_mass_mₑ": 0.62, "effective_density_of_conduction_states_at_300_K_per_cm3": 1.2e+19, "conduction_bottom_at": "Γ", "distance_to_the_next_conduction_band_eV": 2.3, "hole_mass_mₑ": 10, "hole_masses_by_direction_mₑ": {"along a": 3.9, "along b": 45, "along c": "over 50"}, "hole_density_of_states_mass_mₑ": 22, "effective_density_of_valence_states_at_300_K_per_cm3": 2.6e+21, "valence_top_at": "Γ", "distance_to_the_next_valence_band_eV": 0.0}, "ground_state": {"method": "r²SCAN", "program": "dft", "energy_above_hull_meV_per_atom": 30, "magnetic_order": "none"}, "notes_on_the_results": {"notes": ["Holes, whose edge lies at Γ: 3.90 mₑ along a, 45.0 along b and 100 along c, with a harmonic mean of 10.4. Their density-of-states mass, with all bands and valleys, is 22.2 mₑ. At the edge's own wavevector, the next band lies 0.11 eV lower. Among the states within 0.1 eV of the edge, that vertical distance falls to zero."]}, "run_times": {"this_property": ["r²SCAN single point with band energies, 2 runs (12 atoms, 48 k-points): 9 s (bands at 1 k-point) and 36 s (bands at 51 k-points) on 4 vCPUs (Intel Xeon).", "r²SCAN single point with band energies, 4 runs (12 atoms, 48 k-points): from 13 s (bands at 79 k-points) to 23 s (bands at 320 k-points) on 16 vCPUs (Intel Xeon), summing to 75 s.", "BoltzTraP2, band interpolation and Boltzmann transport (12 atoms, 6 bands, 378 irreducible k-points): 6 s on 4 vCPUs (AMD EPYC).", "Together these used 23 vCPU-minutes."]}}